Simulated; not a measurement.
{"formula": "Fe(TeO3)F", "space_group": "P2_1/c", "property": "dielectric response", "method": {"name": "r²SCAN+U (U = 2.5 eV on Fe) finite displacements for the vibrations and the Born charges, by forces and Berry phases, and HSE06 perturbation theory for the electronic permittivity, at 0 K, in its magnetic order", "program": "dft", "known_error": "In our tests of this method on magnetic insulators in which HSE06 gave a value, most of them with a U, the electronic permittivity was typically 5% from the measured one (12 crystals, whose mean errors reached 10%), and the static one typically 7% (15, many measured at room temperature, whose mean errors reached 21%)."}, "notes": ["The indices and the reflectance, at normal incidence, hold well below the gap and above the vibrations, and the polarisability is by Clausius and Mossotti's relation. A single permittivity is a mean over directions, and the single index and the reflectance follow from the mean electronic permittivity. The principal indices are listed lowest first, and the birefringence is their spread.", "Tensors have x along a and y in the plane of a and b, and a Born tensor is that of the atom at its site's listed position, with a row for each direction of the field. An element's sites are numbered in the structure's order.", "The listed frequencies are harmonic, at Γ and transverse, with each degenerate set given once. Stability away from Γ wasn't calculated.", "The values leave out spin–orbit coupling.", "The remaining notes are on the crystal's structure and ground state.", "In our tests on oxides, the gap in r²SCAN with a U missed measured ones by 0.5 eV on average, and was about as often too wide as too narrow.", "r²SCAN+U can choose the wrong magnetic order, or give one to a crystal that really has none."], "caution": "Some of these results are doubtful; see the notes after them.", "structure": {"cell": {"a": 5.114, "b": 5.103, "c": 12.835, "beta": 105.42}, "sites": [["Fe", "4e", 0.1102, 0.2458, 0.072], ["Te", "4e", 0.3219, 0.1921, 0.832], ["O", "4e", 0.0762, 0.0787, 0.7031], ["O", "4e", 0.1221, 0.0651, 0.929], ["O", "4e", 0.4565, 0.11, 0.1569], ["F", "4e", 0.2372, 0.5627, 0.0099]], "relaxed_in": "r²SCAN+U (U = 2.5 eV on Fe)", "starting_structure": "a measured one from the Crystallography Open Database"}, "values": {"static_permittivity": 12.6, "electronic_permittivity": 4.17, "ionic_permittivity": 8.38, "refractive_index": 2.04, "principal_refractive_indices": [1.948, 2.044, 2.129], "birefringence": 0.181, "reflectance_below_the_gap": 0.117, "electronic_polarisability_Å3_per_formula_unit": 9.9, "static_permittivity_tensor": [[11.4, 0, -1.4], [0, 10.4, 0], [-1.4, 0, 15.9]], "electronic_permittivity_tensor": [[4.25, 0, -0.14], [0, 3.79, 0], [-0.14, 0, 4.46]], "born_charges_e": [{"site": "Fe", "mean": 3.95, "tensor": [[3.58, 0.04, 0.33], [-0.41, 3.7, -0.01], [-0.06, 0.16, 4.56]]}, {"site": "Te", "mean": 4.15, "tensor": [[4.59, -0.99, -0.66], [-0.65, 3.52, -0.78], [-0.33, -0.51, 4.35]]}, {"site": "O1", "mean": -2.06, "tensor": [[-1.64, -0.55, -0.24], [-0.5, -1.53, 0.49], [-0.33, -0.01, -3.0]]}, {"site": "O2", "mean": -2.33, "tensor": [[-2.53, -1.04, 1.13], [-0.5, -1.75, -0.05], [1.4, 0.28, -2.71]]}, {"site": "O3", "mean": -2.19, "tensor": [[-2.7, 2.0, -0.24], [1.19, -2.23, 0.01], [-0.35, 0.25, -1.65]]}, {"site": "F", "mean": -1.53, "tensor": [[-1.3, -0.03, -0.31], [0.03, -1.72, 0.33], [-0.32, 0.35, -1.56]]}], "infrared_active_frequencies_cm-1": [61, 69, 116, 140, 143, 168, 178, 187, 211, 225, 227, 240, 240, 248, 266, 278, 298, 310, 338, 372, 376, 384, 393, 439, 454, 505, 533, 583, 629, 659, 685, 752, 757], "permittivity_that_each_adds": [0.85, 0.05, 0.02, 0.46, 0.38, 0.1, 0.0, 0.02, 0.14, 0.56, 0.24, 0.11, 0.06, 0.12, 0.61, 0.14, 0.76, 0.85, 0.1, 0.19, 0.26, 0.14, 0.05, 0.38, 0.31, 0.27, 0.11, 0.68, 0.0, 0.03, 0.28, 0.09, 0.01], "other_optical_frequencies_cm-1": [76, 85, 106, 110, 120, 136, 154, 172, 177, 192, 193, 195, 215, 235, 264, 271, 280, 286, 324, 325, 327, 338, 372, 375, 414, 418, 446, 456, 477, 504, 637, 651, 659, 761, 765, 775], "highest_polar_longitudinal_frequency_cm-1": 794}, "ground_state": {"method": "r²SCAN+U", "program": "dft", "energy_above_hull_meV_per_atom": 0, "magnetic_order": "antiferromagnetic"}, "notes_on_the_results": {"notes": ["Perturbation theory here doesn't take r²SCAN with spin, so the electronic permittivity is HSE06's, on the same structure. The field's k-mesh was a little too coarse. So HSE06's response is corrected by half of the change that PBEsol+U shows from that mesh to a converged one, since HSE06's electronic permittivity changed by about that share in our tests. Uncorrected, the mean electronic permittivity is 4.14.", "Of the 8.38 that the ions add to the mean permittivity, 0.85 comes from the vibration at 61 cm⁻¹ (kinetic energy 46% Te, 28% Fe and 16% O), 0.85 from that at 310 cm⁻¹ (44% F, 34% Fe and 21% O) and 0.76 from that at 298 cm⁻¹ (46% Fe, 36% O and 11% F). The polar vibrations' mean frequency, weighted by what each adds and taken over inverse squares, is 154 cm⁻¹.", "The lowest optical vibration's kinetic energy is 46% Te, 28% Fe and 16% O, and the highest one's 93% O.", "The structure's symmetry forbids piezoelectricity.", "For comparison, the crystal was relaxed again and calculated wholly in PBEsol, with a U of 3.5 eV on Fe. Its volume there is 2.2% smaller. That gives a mean electronic permittivity of 5.44 and a static one of 17.0, with the lowest vibration at 64 cm⁻¹. That relaxation, and any run in PBEsol with phonons or Berry phases, count in this record's times, but not in its values."]}, "run_times": {"this_property": ["r²SCAN+U finite-difference Γ-point phonons with their ground state (24 atoms, 60 k-points, spin-polarised): 43 min on 16 vCPUs (AMD EPYC).", "r²SCAN+U single point with Berry-phase polarisation, 37 runs (24 atoms, 108 k-points, spin-polarised): 2.7 to 5.0 min each on 16 vCPUs (AMD EPYC), summing to 2.6 h.", "HSE06 single point (24 atoms, 18 k-points, spin-polarised): 72 s on 16 vCPUs (AMD EPYC).", "HSE06 DFPT permittivity and Born charges with their ground state (24 atoms, 18 k-points, spin-polarised): 36 min on 32 vCPUs (AMD EPYC).", "PBEsol+U single point (24 atoms, 32 k-points, spin-polarised): 67 s on 4 vCPUs (AMD EPYC).", "PBEsol+U single point, 2 runs (24 atoms, 120 k-points, spin-polarised): 34 to 37 s each on 16 vCPUs (AMD EPYC).", "PBEsol+U single point with band energies, 4 runs (24 atoms, 120 k-points, spin-polarised): from 43 s (bands at 34 k-points) to 66 s (bands at 89 k-points) on 16 vCPUs (AMD EPYC), summing to 3.6 min.", "PBEsol+U DFPT permittivity and Born charges with their ground state, 2 runs (24 atoms, spin-polarised): 4.2 min (18 k-points) and 13 min (60 k-points, 240-point k-mesh for the field's response in a reduced basis) on 16 vCPUs (AMD EPYC).", "PBEsol+U relaxation (24 atoms, 32 k-points, spin-polarised, 7 steps): 27 s on 16 vCPUs (AMD EPYC).", "PBEsol+U DFPT Γ-point phonons, permittivity and Born charges with their ground state (24 atoms, 60 k-points, 240-point k-mesh for the field's response in a reduced basis, spin-polarised): 66 min on 16 vCPUs (AMD EPYC).", "Together these used 97 vCPU-hours."]}}